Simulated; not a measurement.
{"formula": "Ba2MgBiAs", "space_group": "Cmc2_1", "property": "Raman spectrum", "method": {"name": "harmonic modes at Γ, from force constants by displacements in r²SCAN+rVV10, and Born charges and Raman tensors by perturbation theory in r²SCAN, with Placzek's formula for a powder's areas at 532 nm and 300 K, off resonance", "program": "The DFT code, with our own scripts for the modes, their symmetries and their areas", "known_error": "In our tests on 40 insulators, half of 110 measured Raman lines were met within 1.4%, and nine in ten within 7%."}, "notes": ["Strongest means of largest area. Widths aren't calculated, and a narrow line may stand taller.", "Only a few kinds of bond are examined in naming a mode's motion, so it may also stretch others.", "The vibrations are calculated without spin–orbit coupling, which can shift them with such heavy atoms.", "Stability away from Γ wasn't calculated.", "The remaining notes are on the crystal's structure and ground state.", "The ground state's two gaps alone don't show whether spin–orbit coupling has inverted the bands.", "Without spin–orbit coupling, the gap in r²SCAN+rVV10 of a compound of Pb, Bi or Po can be far wider than the real one, as it is in PbTe and Bi₂Te₃.", "With spin–orbit coupling a gap in r²SCAN+rVV10 is usually too narrow, unless the bands are inverted, so it needn't be nearer the real one than the gap without."], "caution": "Some of these results are doubtful; see the notes after them.", "structure": {"cell": {"a": 4.736, "b": 17.723, "c": 8.577}, "sites": [["Ba", "4a", 0, 0.041, 0], ["Ba", "4a", 0, 0.2171, 0.3622], ["Mg", "4a", 0, 0.404, 0.153], ["Bi", "4a", 0, 0.4322, 0.7996], ["As", "4a", 0, 0.1644, 0.726]], "relaxed_in": "r²SCAN+rVV10", "starting_structure": "a calculated one from the Open Quantum Materials Database"}, "values": {"lines_allowed_by_symmetry": 27, "strongest_line_cm-1": null, "strongest_line_percent_of_area": null, "strongest_line_efficiency_1e-9_per_cm_per_sr": null, "total_efficiency_1e-9_per_cm_per_sr": null, "lines": [{"frequency_cm-1": 36, "symmetry": "A1", "area_percent_of_strongest": null, "kinetic_energy_and_motion": "Bi 48%, Ba 45%"}, {"frequency_cm-1": 57, "symmetry": "A2", "area_percent_of_strongest": null, "kinetic_energy_and_motion": "Ba 63%, Bi 30%"}, {"frequency_cm-1": 60, "symmetry": "B2", "area_percent_of_strongest": null, "kinetic_energy_and_motion": "Ba 53%, Bi 29%"}, {"frequency_cm-1": 64, "symmetry": "B1", "area_percent_of_strongest": null, "kinetic_energy_and_motion": "Ba 74%, Bi 20%"}, {"frequency_cm-1": 69, "symmetry": "A1", "area_percent_of_strongest": null, "kinetic_energy_and_motion": "Ba 55%, Bi 27%, As 17%"}, {"frequency_cm-1": 74, "symmetry": "A1", "area_percent_of_strongest": null, "kinetic_energy_and_motion": "Ba 93%"}, {"frequency_cm-1": 78, "symmetry": "A2", "area_percent_of_strongest": null, "kinetic_energy_and_motion": "Bi 67%, Ba 27%"}, {"frequency_cm-1": 82, "symmetry": "B2", "area_percent_of_strongest": null, "kinetic_energy_and_motion": "Bi 62%, Ba 26%"}, {"frequency_cm-1": 85, "symmetry": "A2", "area_percent_of_strongest": null, "kinetic_energy_and_motion": "Ba 95%"}, {"frequency_cm-1": 85, "symmetry": "B2", "area_percent_of_strongest": null, "kinetic_energy_and_motion": "Ba 56%, Bi 43%"}, {"frequency_cm-1": 90, "symmetry": "A1", "area_percent_of_strongest": null, "kinetic_energy_and_motion": "Bi 55%, Ba 40%"}, {"frequency_cm-1": 92, "symmetry": "B1", "area_percent_of_strongest": null, "kinetic_energy_and_motion": "Bi 36%, Ba 33%, As 24%"}, {"frequency_cm-1": 96, "symmetry": "B2", "area_percent_of_strongest": null, "kinetic_energy_and_motion": "Ba 78%"}, {"frequency_cm-1": 96, "symmetry": "A2", "area_percent_of_strongest": null, "kinetic_energy_and_motion": "As 71%"}, {"frequency_cm-1": 101, "symmetry": "A1", "area_percent_of_strongest": null, "kinetic_energy_and_motion": "Ba 67%, Bi 27%"}, {"frequency_cm-1": 109, "symmetry": "B2", "area_percent_of_strongest": null, "kinetic_energy_and_motion": "Ba 75%"}, {"frequency_cm-1": 110, "symmetry": "B1", "area_percent_of_strongest": null, "kinetic_energy_and_motion": "Ba 45%, As 41%"}, {"frequency_cm-1": 111, "symmetry": "A1", "area_percent_of_strongest": null, "kinetic_energy_and_motion": "As 61%, Ba 31%"}, {"frequency_cm-1": 115, "symmetry": "B2", "area_percent_of_strongest": null, "kinetic_energy_and_motion": "As 62%, Ba 28%"}, {"frequency_cm-1": 141, "symmetry": "A1", "area_percent_of_strongest": null, "kinetic_energy_and_motion": "As 61%, Mg 19%, Ba 18%"}, {"frequency_cm-1": 143, "symmetry": "B2", "area_percent_of_strongest": null, "kinetic_energy_and_motion": "As 72%, Ba 26%"}, {"frequency_cm-1": 161, "symmetry": "A1", "area_percent_of_strongest": null, "kinetic_energy_and_motion": "Mg 76%, As 21%"}, {"frequency_cm-1": 187, "symmetry": "B2", "area_percent_of_strongest": null, "kinetic_energy_and_motion": "Mg 84%"}, {"frequency_cm-1": 225, "symmetry": "B1", "area_percent_of_strongest": null, "kinetic_energy_and_motion": "Mg 83%, As 16%; stretches Mg–As"}, {"frequency_cm-1": 225, "symmetry": "A2", "area_percent_of_strongest": null, "kinetic_energy_and_motion": "Mg 84%, As 15%; stretches Mg–As"}, {"frequency_cm-1": 231, "symmetry": "B2", "area_percent_of_strongest": null, "kinetic_energy_and_motion": "Mg 92%"}, {"frequency_cm-1": 235, "symmetry": "A1", "area_percent_of_strongest": null, "kinetic_energy_and_motion": "Mg 90%"}], "optical_modes_by_where_symmetry_allows_them": {"Raman": "5A2", "Raman and infrared": "9A1 + 4B1 + 9B2"}, "mean_electronic_permittivity": 9.25}, "ground_state": {"method": "r²SCAN+rVV10", "program": "dft", "energy_above_hull_meV_per_atom": 23, "magnetic_order": "none"}, "notes_on_the_results": {"notes": ["In r²SCAN+rVV10 the least direct gap is only 0.62 eV, under our limit of 0.7 eV, below which a response of third order depends strongly on the gap, and may not be converged. So the lines' areas are unsettled, and nothing that rests on them counts as a value.", "Its lines under 50 cm⁻¹ aren't counted among the strongest, in the shares or in the efficiencies. They lie close to the laser's own line, and their areas go nearly as the inverse square of an unsure frequency. As calculated, and in percent of the strongest line above 50 cm⁻¹, the area is 43 at 36 cm⁻¹.", "By the unsettled areas, the line of largest area above 50 cm⁻¹, at 235 cm⁻¹ and of symmetry A1, has an efficiency of 1840 × 10⁻⁹ per cm and steradian, and 19% of the area of all the transverse lines above 50 cm⁻¹. Together, they have 9803 × 10⁻⁹ per cm and steradian.", "The line at 69 cm⁻¹ is 82% as strong as the strongest, so a small error could make them change places.", "In the vibration at 235 cm⁻¹, with the largest move of an atom taken as 0.1 Å, the first-order changes of length include +0.06 Å for Mg–As (2.73 Å long) and −0.07 to −0.05 Å for Mg–Bi (3.07 to 3.16 Å long, and changing most at 3.07).", "For the three strongest lines above 50 cm⁻¹ by the unsettled areas, the sites with at least 15% of the kinetic energy are: Mg (90%) in the A1 line at 235 cm⁻¹; Ba2 (48%), Bi (27%) and As (17%) in the A1 line at 69 cm⁻¹; Ba1 (61%) and Bi (27%) in the A1 line at 101 cm⁻¹. An element's sites are numbered in the structure's order.", "With a least direct gap of only 0.62 eV in r²SCAN+rVV10, the Raman strengths are rough, and in our test a gap of 1.2 eV gave ZnO the wrong strongest line. They grow fast as a gap narrows, so any error in the gap shows in them, and a laser of 2.33 eV that is near the real gap, or above it, gives other strengths, by resonance.", "Polar modes are given at their transverse frequencies, with only the Raman area that is scattered within about 15 cm⁻¹ of those. Their longitudinal and oblique waves scatter at other frequencies, up to 245 cm⁻¹, and are left out of the lines, the total and the shares."]}, "run_times": {"this_property": ["r²SCAN+rVV10 finite-difference Γ-point phonons with their ground state (10 atoms, 144 k-points): 1.7 min on 16 vCPUs (AMD EPYC).", "r²SCAN DFPT permittivity and Born charges with their ground state (10 atoms, 144 k-points, further k-points of its own for the field's response): 73 s on 16 vCPUs (AMD EPYC).", "r²SCAN DFPT Raman tensors and χ⁽²⁾ with their ground state (10 atoms, 75 k-points, 405-point k-mesh for the density and further k-points of its own for the field's response): 27 min on 16 vCPUs (Intel Xeon).", "Together these used 8.0 vCPU-hours."]}}